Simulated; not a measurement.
{"formula": "CoInF6", "space_group": "P-1", "property": "magnetic ground state among collinear orders", "method": {"name": "r²SCAN+U (U = 2.3 eV on Co)", "program": "dft", "known_error": "On oxides and halides with a U in our tests, it told rightly whether a magnet has a net moment or is an antiferromagnet in 158 of 184, missed measured ordered moments by 0.3 μB on average, and gave an order to 10 of 11 that really have none. Its competing phases and elements may have used one too. Put on one zero, their energies agreed within 0.13 meV per atom in nine of ten, but about one magnetic run in fifty ended in another state."}, "notes": ["The moments are spins alone, and a site's is that within a sphere whose radius is about 0.4 of its atom's shortest bond.", "A label such as F3 counts that element's sites, in the structure's order.", "In our tests on five chlorides and bromides, the gap in r²SCAN with a U was up to 1.5 eV too narrow. We have tested no fluoride, whose gap may be several eV too narrow.", "With a U, an order of the d orbitals can distort a crystal far more than it really does."], "caution": "Some of these results are doubtful; see the notes after them.", "structure": {"cell": {"a": 5.057, "b": 5.074, "c": 5.489, "alpha": 63.19, "beta": 62.9, "gamma": 60.79}, "sites": [["Co", "1a", 0, 0, 0], ["In", "1h", 0.5, 0.5, 0.5], ["F", "2i", 0.1019, 0.3712, 0.763], ["F", "2i", 0.2325, 0.8929, 0.2428], ["F", "2i", 0.3776, 0.7639, 0.7572]], "relaxed_in": "r²SCAN+U (U = 2.3 eV on Co)", "starting_structure": "a calculated one, made by putting other elements into a structure from the Materials Project or the Crystallography Open Database and relaxing it with the learned potential PET-OMat"}, "values": {"magnetic_order": "antiferromagnetic", "kind_of_order_is_decided_in_this_method": true, "net_moment_μB_per_formula_unit": 0.0, "site_moments_μB": {"Co": [3.17, -3.17], "F3": [0.08, -0.08], "F1": [0.1, -0.1], "F2": [0.1, -0.1]}, "list_of_orders": [{"order": "the ground state's order (spins opposed in all of the Co–Co pairs at 5.06 Å, none at 5.07 Å, all at 5.49 Å and none at 5.51 Å)", "energy_meV_per_magnetic_atom": -4.4}, {"order": "spins opposed in none of the Co–Co pairs at 5.06 Å, none at 5.07 Å, all at 5.49 Å and all at 5.51 Å", "energy_meV_per_magnetic_atom": -4.2}, {"order": "spins opposed in all of the Co–Co pairs at 5.06 Å, all at 5.07 Å, none at 5.49 Å and all at 5.51 Å", "energy_meV_per_magnetic_atom": -3.7}, {"order": "spins opposed in none of the Co–Co pairs at 5.06 Å, all at 5.07 Å, all at 5.49 Å and all at 5.51 Å", "energy_meV_per_magnetic_atom": -2.8}, {"order": "parallel spins", "energy_meV_per_magnetic_atom": 0}]}, "ground_state": {"method": "r²SCAN+U", "program": "dft", "energy_above_hull_meV_per_atom": 9}, "notes_on_the_results": {"notes": ["By their coarse meshes of k-points, the list's energies can be several meV off.", "The crystal's relaxation began in space group R-3 with 8 atoms in the primitive cell, and didn't keep that symmetry.", "Spins are opposed in all of the Co–Co pairs at 5.06 Å and in none at 5.07 Å. The spins form alternating (101) layers, 3.7 Å apart.", "This is the lowest state found from nine collinear starts. The list's distances and energies, per Co, are from rougher runs with fewer k-points, on the structure relaxed from parallel spins. With the full k-points, and relaxed only where that promised a gain, this state lies 4.4 meV per Co below parallel spins. Relaxing this order promised next to no gain, so its structure is the one to which the parallel start relaxed. The list leaves out further states, from −2.5 up.", "The electrons with a U may settle in several states, and this is the lowest that a search found in this cell. The orbitals with a U have less symmetry than the starting structure, and the atoms were free to follow. A run that starts from free atoms' orbitals, with high parallel spins, ends instead in a metal. That lies 78 meV per atom above the lowest state that a search of the orbitals finds, with both on a starting guess that a learned potential had relaxed and DFT hadn't."]}}